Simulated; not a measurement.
{"formula": "Ti5Rh6Zn", "space_group": "Immm", "property": "orbital make-up of the electronic states", "method": {"name": "r²SCAN, with Löwdin's projections of the states", "program": "our DFT code", "known_error": "In our tests on 61 crystals, our DFT code and VASP agreed within 0.05 eV on a centre and 1 point on a share nine times in ten, but another choice of orbitals often changes a share by 10 to 60% of itself, and typically moves a centre by 0.1 eV, or by 0.3 for an early metal's d and 0.7 for a metal's p."}, "notes": ["Our DFT code projects the states on free atoms' orbitals, made orthogonal by Löwdin's method, and our own script averages over energy, so counts and shares are approximate.", "A shell's centre is the mean energy of the middle 80% of its filled states, over all its element's atoms, and its marks are the means around their 10% and 90% points. Its count includes its share of the bonds, so a formally empty shell has one too.", "In our tests against measurement (in arXiv:1505.05245 and arXiv:2007.11150), r²SCAN put the d states of Zn and Cd 1.6 to 3.2 eV too high.", "Energies are from the Fermi level, and states are counted down to −12 eV, or −17 for Ti 3d and Zn 3d. A shell may have gaps between its marks, so its centre is a mean and needn't be a level. Weight in a distant band can pull a mark far out, and the centre too.", "Densities of states are of both spins, and are converged to about 5%, except beside narrow peaks and in dips. Those at the Fermi level are averaged over about 0.1 eV, so beside a steep edge they take in its tail.", "The rest of the states lies in shells that aren't named, such as most elements' outer s, or in no orbital, as between the atoms. Most metals' empty p shells aren't projected on, so their neighbours' counts and shares take in part of that weight."], "structure": {"cell": {"a": 4.183, "b": 6.615, "c": 12.545}, "sites": [["Ti", "2a", 0, 0, 0], ["Ti", "4i", 0, 0, 0.3401], ["Ti", "4j", 0.5, 0, 0.168], ["Rh", "4h", 0, 0.2538, 0.5], ["Rh", "8l", 0, 0.2489, 0.1681], ["Zn", "2d", 0.5, 0, 0.5]], "relaxed_in": "r²SCAN", "starting_structure": "a calculated one from the Alexandria database"}, "values": {"filled_shells": {"Ti 3d": {"electrons_per_atom": 2.8, "centre_eV": -2.85, "lower_mark_eV": -4.9, "upper_mark_eV": -0.4}, "Rh 4d": {"electrons_per_atom": 8.3, "centre_eV": -3.47, "lower_mark_eV": -5.0, "upper_mark_eV": -1.8}, "Zn 3d": {"electrons_per_atom": 10.0, "centre_eV": -7.47, "lower_mark_eV": -7.5, "upper_mark_eV": -6.9}}, "states_at_the_fermi_level_per_eV_per_atom": 0.8, "mean_states_per_eV_per_atom_in_ranges_from_the_fermi_level": {"−1.5 to 0 eV": 0.45, "−0.3 to 0 eV": 0.62, "0 to 0.3 eV": 1.12, "0 to 1.5 eV": 1.45}, "shares_at_the_fermi_level_percent": {"Ti 3d": 61, "Rh 4d": 27, "the rest": 12}, "states_at_the_fermi_level_per_eV_per_atom_of_its_element": {"Ti 3d": 1.17, "Rh 4d": 0.43, "Zn 3d": 0.008}}, "ground_state": {"method": "r²SCAN", "program": "our DFT code", "energy_above_hull_meV_per_atom": 30, "magnetic_order": "none"}, "notes_on_the_results": {"notes": ["Within 1.5 eV of the Fermi level the density of states, per eV and atom and averaged over about 0.1 eV, is highest (1.71) at +0.95 eV. Within 1.5 eV of the Fermi level it is lowest (0.31) at −0.85 eV."]}, "run_times": {"this_property": ["Our DFT code, r²SCAN single point with density of states (12 atoms, 9×9×9 k-mesh, 17×17×17 k-mesh for the density of states): 70 s on 16 vCPUs (AMD EPYC)."]}}